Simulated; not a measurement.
{"formula": "Co2NiIrAl4", "space_group": "R-3m", "property": "orbital make-up of the electronic states", "method": {"name": "r²SCAN, with Löwdin's projections of the states", "program": "our DFT code", "known_error": "In our tests on 61 crystals, our DFT code and VASP agreed within 0.05 eV on a centre and 1 point on a share nine times in ten, but another choice of orbitals often changes a share by 10 to 60% of itself, and typically moves a centre by 0.1 eV, or by 0.3 for an early metal's d and 0.7 for a metal's p."}, "notes": ["Our DFT code projects the states on free atoms' orbitals, made orthogonal by Löwdin's method, and our own script averages over energy, so counts and shares are approximate.", "A shell's centre is the mean energy of the middle 80% of its filled states, over all its element's atoms, and its marks are the means around their 10% and 90% points. Its count includes its share of the bonds, so a formally empty shell has one too.", "Energies are from the Fermi level, and states are counted down to −12 eV, or −17 for Al 3p. A shell may have gaps between its marks, so its centre is a mean and needn't be a level. Weight in a distant band can pull a mark far out, and the centre too.", "Densities of states are of both spins, and are converged to about 5%, except beside narrow peaks and in dips. Those at the Fermi level are averaged over about 0.1 eV, so beside a steep edge they take in its tail.", "The rest of the states lies in shells that aren't named, such as most elements' outer s, or in no orbital, as between the atoms. Most metals' empty p shells aren't projected on, so their neighbours' counts and shares take in part of that weight.", "These states are calculated without spin–orbit coupling, which would split Ir 5d.", "The remaining notes are on the crystal's structure and ground state.", "r²SCAN puts the magnetic metals Cr, Fe and Co too low in energy beside many of their compounds, so one that has been made can seem unstable, most of all where that element is among its competing phases.", "r²SCAN can give a metal moments that are too large, or that the real one lacks, and can choose the wrong order."], "caution": "The crystal's structure or ground state is in some doubt; see the notes after the results.", "structure": {"cell": {"a": 4.107, "c": 20.118}, "sites": [["Co", "6c", 0, 0, 0.2512], ["Ni", "3a", 0, 0, 0], ["Ir", "3b", 0, 0, 0.5], ["Al", "6c", 0, 0, 0.1233], ["Al", "6c", 0, 0, 0.3735]], "relaxed_in": "r²SCAN", "starting_structure": "a calculated one from the Alexandria database"}, "values": {"filled_shells": {"Co 3d": {"electrons_per_atom": 8.0, "centre_eV": -2.2, "lower_mark_eV": -4.3, "upper_mark_eV": -1.1}, "Ni 3d": {"electrons_per_atom": 8.9, "centre_eV": -2.56, "lower_mark_eV": -4.1, "upper_mark_eV": -1.4}, "Ir 5d": {"electrons_per_atom": 8.3, "centre_eV": -3.73, "lower_mark_eV": -6.2, "upper_mark_eV": -1.5}, "Al 3p": {"electrons_per_atom": 2.3, "centre_eV": -4.63, "lower_mark_eV": -8.6, "upper_mark_eV": -1.4}}, "states_at_the_fermi_level_per_eV_per_atom": 0.2, "mean_states_per_eV_per_atom_in_ranges_from_the_fermi_level": {"−1.5 to 0 eV": 0.63, "−0.3 to 0 eV": 0.2, "0 to 0.3 eV": 0.23, "0 to 1.5 eV": 0.35}, "shares_at_the_fermi_level_percent": {"Co 3d": 30, "Al 3p": 28, "Ni 3d": 13, "Ir 5d": 11, "the rest": 17}, "states_at_the_fermi_level_per_eV_per_atom_of_its_element": {"Co 3d": 0.25, "Ni 3d": 0.21, "Ir 5d": 0.18, "Al 3p": 0.12}}, "ground_state": {"method": "r²SCAN", "program": "our DFT code", "energy_above_hull_meV_per_atom": 6, "magnetic_order": "antiferromagnetic"}, "notes_on_the_results": {"notes": ["Within 1.5 eV of the Fermi level the density of states, per eV and atom and averaged over about 0.1 eV, is highest (1.52) at −1.25 eV. Within 1.5 eV of the Fermi level it is lowest (0.20) at −0.10 eV.", "The remaining notes are on the crystal's structure and ground state.", "In its magnetic order, a distortion strains the crystal by up to 0.4%, which is averaged out in the structure that is given."]}, "run_times": {"this_property": ["Our DFT code, r²SCAN single point with density of states (16 atoms, 324 k-points, 1,600-point k-mesh for the density of states, spin-polarised): 83 s on 16 vCPUs (AMD EPYC)."]}}